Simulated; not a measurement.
{"property": "adsorption energy", "adsorbate": "RuCp2", "adsorbate_name": "bis(cyclopentadienyl)ruthenium", "adsorbate_formula": "C10H10Ru", "surface": "bare TiC(100)", "series": ["Adsorption of RuCp2 on the bare (100) faces of cubic nitrides and carbides, changing the compound"], "definition": "The energy of the slab with one adsorbate, less those of the relaxed clean slab and the free adsorbate, so that a negative one means binding. It has no zero-point, thermal or spin–orbit term.", "method": "Plane-wave PAW DFT, with a dipole correction and Gaussian smearing of 0.2 eV, extrapolated to none. r²SCAN+rVV10 relaxed the slabs at a cutoff of 570 eV with a shifted 2×2 mesh, and their energies are single points with a Γ-centred 3×3 mesh. rev-vdW-DF2 and vdW-DF2 each relaxed the lowest structure and its references again, with no search of its own (so a looser form may be lower in it) and with the slab scaled to its own lattice, at 510 eV (570 for vdW-DF2). The free adsorbate is in a box, at Γ with 0.01 eV of smearing, relaxed from a conformer that the learned potential OrbMol chose. The DFT code's cutoffs are the middle of a smooth edge, and its single points have its search for lower electronic states. The slab's runs have no spin, and that with the adsorbate was tested for a magnetic state.", "slab": "The slab was cut from the bulk crystal, with 4 atomic layers. The lowest 2 are held at the bulk's places. Its cell has 52 Ti and 52 C, and one adsorbate on one side, which is 0.82 per nm².", "search": "The learned potential PET-MAD with D3 and another learned potential proposed poses from 240 starts and 48 further moves. DFT took a few steps in 14 trials, and went on to relax 4. The search was for the whole molecule, and didn't look for its reactions, whose products may lie much lower. A further search with PET-MAD, from 80 more starts, let the molecule's ligands slip on its metal, and DFT's trials include its best whole poses. Starts were put in contact, so a barrier may lie between the gas and a structure here.", "known_errors": "Against 5 measured energies of small molecules on RuO₂, IrO₂ and TiN, r²SCAN+rVV10 failed our check. It missed them by 0.47 eV on average (41% of their mean), mostly binding too strongly. The other methods' errors in the energies were 31% in rev-vdW-DF2, 17% in vdW-DF2 and 36% in RPBE. None of those adsorbates had Ru. Against the RPA on its own structures, on Cu, Ru, Mo and TiN, r²SCAN+rVV10 bound molecules more strongly by 0.42 eV on average (44%, in 38 cases), and atoms and radicals by 0.45 eV (12%, in 17). rev-vdW-DF2 did so by 21% and 13%. In 70 random cases, two searches that were at least as thorough as this one differed by over 0.05 eV in five (by up to 1.2 eV, or about 50%), and in a sixth only one of them found a minimum with the molecule whole. So a lower structure is missed in a few per cent or more. In 25 cases, 1.3 to 2 times the area moved the energy by 0.02 eV on average (1%), and 0.19 at most. On ten metallic faces two more held layers moved CO's and O's energies by 0.06 eV on average (2%), and by 0.13 at most.", "adsorption_energy_eV": {"r²SCAN+rVV10": -0.66, "rev-vdW-DF2": -0.55, "vdW-DF2": -0.46}, "agreement": "The 3 functionals agree on the sign. They span 0.20 eV, or 30% of r²SCAN+rVV10's value.", "log10_of_the_desorption_rate_per_s": {"about": "Only an estimate, which takes the binding energy for the barrier. Its prefactor of 1e16 per second is assumed, and could be off by two or three powers of ten. Each 0.1 eV of error in the energy is about another, and r²SCAN+rVV10 mostly binds too strongly, so the true rate is probably higher, and may lie outside the range. A reaction may come first.", "150 °C": {"r²SCAN+rVV10": 8, "range_over_the_functionals": [8, 11]}, "300 °C": {"r²SCAN+rVV10": 10, "range_over_the_functionals": [10, 12]}}, "in_r²SCAN+rVV10": {"geometry": {"about": "A bond here is a distance within 0.4 Å of the sum of two covalent radii, or 0.3 Å with H.", "binding": "No atom of it is within bonding distance of the surface, and it has no ordinary hydrogen bond.", "pair_that_comes_nearest_to_a_bond_ang": {"adsorbate C to surface Ti": 3.13}, "height_of_its_lowest_C_over_the_outermost_C_and_Ti_ang": 3.01, "largest_move_in_the_slab_but_for_H_ang": {"C": 0.05}, "shortest_distance_to_its_periodic_images_ang": 6.7}, "parts_of_the_energy_eV": {"straining_the_slab": 0.01, "straining_the_adsorbate": 0.0, "joining_the_two_in_those_shapes": -0.67}, "rVV10's_term_within_the_whole_eV": -0.45, "bader_charges_e": {"net_on_the_adsorbate's_atoms": -0.01}, "dipole_of_the_free_adsorbate_debye": 0.0, "work_function_clean_and_covered_eV": [4.51, 4.05], "d_band_centre_of_the_clean_site_from_the_fermi_level_eV": {"Ti": 1.78}, "other_relaxed_structures": [{"binding": "No atom of it is within bonding distance of the surface, and it has no ordinary hydrogen bond.", "energy_from_the_same_zero_eV": -0.6}], "structure": {"about": "In Å, from the slab's nearest atom, with z along the outward normal.", "cell_ang": [[11.016, 0.0, 0.0], [0.0, 11.016, 0.0], [0.0, 0.0, 28.0]], "adsorbate": ["Ru 1.71 0.31 4.97", "C 2.68 1.28 3.28", "C 1.26 1.42 3.15", "C 0.70 0.10 3.05", "C 1.78 -0.84 3.13", "C 3.00 -0.11 3.27", "H 3.39 2.09 3.36", "H 0.71 2.34 3.12", "H -0.35 -0.13 2.95", "H 1.67 -1.92 3.08", "H 3.99 -0.54 3.34", "C 0.89 1.29 6.74", "C 2.31 1.19 6.87", "C 2.65 -0.20 6.86", "C 1.44 -0.95 6.72", "C 0.36 -0.03 6.65", "H 0.32 2.21 6.71", "H 3.00 2.01 6.97", "H 3.64 -0.61 6.95", "H 1.37 -2.03 6.69", "H -0.69 -0.29 6.54"], "nearest_atoms_of_the_slab": ["Ti 0.00 0.00 0.00", "Ti 2.54 -1.69 -0.01", "C -0.43 2.12 0.09", "C 0.42 -2.12 0.09", "Ti 1.69 2.54 -0.01", "C 2.12 0.42 0.05", "C -2.12 -0.42 0.10", "C 4.66 -1.27 0.10", "C 3.81 2.97 0.10", "Ti 4.23 0.85 -0.01", "C 2.96 -3.81 0.10", "C 1.26 4.66 0.10"]}}, "as_the_other_functionals_relaxed_it": {"rev-vdW-DF2": {"lattice_longer_by_percent": 0.0, "distance_from_its_C_to_Ti_ang": 3.15}, "vdW-DF2": {"lattice_longer_by_percent": 2.0, "distance_from_its_C_to_Ti_ang": 3.41}}, "orbital_levels_from_the_vacuum_eV": {"about": "An empty level within 1.2 eV of the vacuum is left out.", "r²SCAN+rVV10": {"free_adsorbate": {"highest_filled": -4.82}}}, "runs_below": "They are those on the slab with its adsorbate, and any that ran out of memory. The references' had like inputs, and are left out with their warnings. The first steps were stopped after six on purpose, which the DFT code can call a failure.", "run_times": ["relaxations with a learned potential, and not DFT (125 atoms): 27 s on one shared H100.", "search for poses with the learned potential PET-MAD-S 1.6.0 and D3, 2 runs (125 atoms): 924 to 1,043 s each on 16 vCPUs (AMD EPYC, Intel Xeon).", "r²SCAN+rVV10 first steps from several poses in the DFT code, 4 runs (125 atoms): 608 to 2,905 s each on 8 vCPUs (Intel Xeon).", "r²SCAN+rVV10 relaxation, 3 runs (125 atoms): 104 to 242 s each on 8 vCPUs (AMD EPYC, Intel Xeon).", "r²SCAN+rVV10 single point (125 atoms): 1,072 s on 32 vCPUs (Intel Xeon).", "r²SCAN+rVV10 single point, 3 runs (125 atoms): 241 to 326 s each on 16 vCPUs (Intel Xeon).", "rev-vdW-DF2 relaxation (125 atoms): 1,324 s on 8 vCPUs (Intel Xeon).", "rev-vdW-DF2 single point (125 atoms): 66 s on 16 vCPUs (AMD EPYC).", "vdW-DF2 relaxation (125 atoms): 2,638 s on 8 vCPUs (Intel Xeon).", "vdW-DF2 single point (125 atoms): 200 s on 16 vCPUs (Intel Xeon).", "run in the DFT code that needed more memory: 390 s on 8 vCPUs (AMD EPYC)."]}